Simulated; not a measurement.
{"material": "Pd₃Sn on Ge(111)", "family": "metallic compounds on silicon and germanium", "design": {"semiconductor": "Ge", "face": "(111)", "contact": "Pd3Sn"}, "name": "Pd₃Sn on Ge(111)", "semiconductor": "Ge", "semiconductor_face": "(111)", "contact": "Pd3Sn", "contact_structure": "relaxed from COD 9004160", "contact_space_group": "Pm-3m", "spin": "none, so any magnetic order is left out", "terminating_element": null, "segregated_element": null, "method": "Periodic cells of alternating semiconductor and contact, each with two interfaces and its own orientation of the contact, which takes the strain. The learned potential PET-MAD chose each cell's endings and arrangement. Our DFT code then relaxed all but the semiconductor's middle in r²SCAN (PAW, 480 eV). A barrier joins r²SCAN's Fermi level to the bulk's HSE06 band edges through the electrostatic potential in that middle, with spin–orbit coupling in the valence edge. It and the interface energy are means of the cell's two interfaces. The interface energy is against the bulk semiconductor and the strained contact, whose strain energy is the learned potential's, at the chemical potentials given, which are in the middle of any range that is left free, and against the pure element for any added atoms. That with no reservoir has each cell at the potentials that favour it least, of those that the two crystals allow. A relaxation has settled once its forces are under 0.12 eV/Å and the next step promises under 0.03 eV, or once they are under 0.35 eV/Å and two steps have gained under 0.03 eV.", "check_against_measurements": {"summary": "This method failed its comparison with measurements on such contacts. Against published barriers of 12 compound contacts on Si and Ge, half of them sputtered nitrides and most with one reading, it was 0.30 eV off (root mean square). The difference between two contacts was 0.36 eV off, which is worse than the 0.26 eV of predicting none, and had the right sign in only 7 of 18 pairs that differ by 0.2 eV or more. Three of the nitrides, including the worst miss, had an amorphous layer at the interface, which the calculation lacks, but it fails without them too. SiGe and interface energies are unchecked. So these values are this method's, and aren't known to be a real contact's.", "properties": {}}, "known_limit": "In the comparison with measurements, six of the seven contacts on Ge whose electron barriers were calculated under 0.35 eV measure 0.49 to 0.60 eV. So a low calculated electron barrier on Ge, or a high one for holes, is probably not a real contact's.", "notes": ["every interface is clean and at 0 K; the search lets the outer 3 to 4 Å of each crystal mix, which for a reactive metal can take up most or all of the contact, as that may be only 11 Å thick", "the search is short and can miss the lowest arrangement, and the barriers have no image lowering or band bending", "the k-mesh is shifted to leave out the zone's centre, so states at a band's very edge aren't sampled; a negative barrier means that the Fermi level lies in the band, and its size is rough", "VASP supplied the band edges' small steps from the k-mesh to the true extrema, and the spin–orbit shift"], "caution": "Some of these results are doubtful; see the notes after them.", "electron_barrier_eV": 0.69, "hole_barrier_eV": -0.04, "hse06_band_gap_eV": 0.65, "interface_energy_J_per_m2": -0.26, "interface_energy_with_no_reservoir_J_per_m2": -0.13, "values_are": "means over the cells", "cells_without_a_result": 0, "barrier_standard_error_eV": 0.1, "barrier_standard_error_is": "from the 0.14 eV by which such a contact's cells usually scatter", "chemical_potentials_against_the_elements_eV": {"Ge": 0.0, "Pd": -0.36, "Sn": -1.08}, "cells": [{"contact_face": "(111)", "contact_strains_percent": [-6.2, -6.2], "area_angstrom2": 97.6, "formula": "Ge98Pd76Sn24", "electron_barrier_eV": 0.7, "hole_barrier_eV": -0.05, "interface_energy_J_per_m2": -0.27, "rough_electron_barriers_at_the_semiconductors_upper_and_lower_faces_from_the_field_in_its_middle_eV": [0.8, 0.61], "depth_of_the_deepest_atom_whose_bonding_differs_from_the_bulks_angstrom": 4.1, "k_mesh": [4, 4, 1], "largest_force_eV_per_angstrom": 0.07, "relaxation_settled": true, "thickest_mixed_layer_angstrom": 5.0, "contact_atoms": 100, "contact_atoms_over_3.6_angstrom_from_the_semiconductors": 47, "structure_from_the_learned_potential": {"lattice_angstrom": [[-2.007, 10.427, 0.0], [-8.027, -6.951, 0.0], [-1.035, -4.089, 39.411]], "species": ["Ge", "Sn", "Sn", "Pd", "Sn", "Pd", "Pd", "Pd", "Pd", "Pd", "Sn", "Pd", "Pd", "Sn", "Pd", "Pd", "Sn", "Pd", "Sn", "Pd", "Pd", "Pd", "Pd", "Pd", "Pd", "Sn", "Ge", "Ge", "Ge", "Ge", "Pd", "Pd", "Pd", "Ge", "Ge", "Pd", "Pd", "Pd", "Pd", "Pd", "Pd", "Ge", "Ge", "Ge", "Ge", "Ge", "Ge", "Ge", "Ge", "Ge", "Ge", "Ge", "Ge", "Ge", "Ge", "Ge", "Ge", "Ge", "Ge", "Ge", "Ge", "Ge", "Ge", "Ge", "Ge", "Ge", "Ge", "Ge", "Ge", "Ge", "Ge", "Ge", "Ge", "Ge", "Ge", "Ge", "Ge", "Ge", "Ge", "Ge", "Ge", "Ge", "Ge", "Ge", "Ge", "Ge", "Ge", "Ge", "Ge", "Ge", "Ge", "Ge", "Ge", "Ge", "Ge", "Ge", "Ge", "Ge", "Ge", "Ge", "Ge", "Ge", "Ge", "Ge", "Ge", "Ge", "Ge", "Ge", "Ge", "Ge", "Ge", "Ge", "Ge", "Ge", "Ge", "Ge", "Ge", "Ge", "Ge", "Ge", "Ge", "Ge", "Ge", "Ge", "Ge", "Pd", "Pd", "Pd", "Pd", "Ge", "Pd", "Pd", "Pd", "Ge", "Pd", "Pd", "Ge", "Ge", "Ge", "Pd", "Ge", "Sn", "Pd", "Pd", "Pd", "Pd", "Sn", "Pd", "Ge", "Pd", "Pd", "Sn", "Pd", "Pd", "Sn", "Pd", "Pd", "Pd", "Pd", "Pd", "Sn", "Pd", "Pd", "Sn", "Sn", "Sn", "Pd", "Pd", "Pd", "Pd", "Pd", "Pd", "Pd", "Pd", "Sn", "Sn", "Sn", "Sn", "Pd", "Pd", "Pd", "Pd", "Pd", "Pd", "Pd", "Pd", "Pd", "Pd", "Pd", "Pd", "Sn", "Sn", "Sn", "Sn", "Pd", "Pd", "Pd", "Pd"], "cartesian_positions_angstrom": [[-4.988, 4.507, -15.509], [-1.486, 4.482, -16.169], [-4.972, -3.371, -15.465], [-9.772, 1.572, -15.897], [-0.456, 0.61, -15.682], [-7.523, 3.978, -15.507], [-6.964, -1.305, -15.87], [-7.32, -4.116, -16.489], [-3.412, 6.327, -15.791], [-2.913, -1.568, -15.361], [-4.676, 0.257, -16.378], [-5.301, 2.268, -14.765], [-2.718, 2.034, -15.802], [-7.606, 1.031, -14.425], [-9.362, -1.009, -13.809], [-6.111, -4.796, -13.367], [-7.036, -2.223, -13.319], [-2.055, 0.349, -13.319], [-3.201, 7.996, -13.538], [-7.254, -7.449, -13.457], [-4.232, 5.331, -13.248], [-5.189, -0.178, -13.534], [-0.891, 2.92, -13.935], [-6.402, 3.446, -12.621], [-4.079, -2.691, -12.982], [-3.498, 2.629, -12.82], [-6.202, 5.659, -11.553], [-8.121, -5.464, -11.922], [-2.271, 5.746, -11.471], [-8.038, 1.957, -11.431], [-7.94, -0.475, -11.166], [-4.186, 7.102, -10.97], [-6.236, -3.354, -10.963], [-2.929, -1.008, -11.398], [-5.446, -1.027, -11.097], [-2.449, 9.656, -10.946], [-2.647, 1.275, -10.553], [-5.571, 1.434, -10.795], [-4.235, 4.13, -10.634], [-8.095, 4.262, -10.492], [-9.234, -3.354, -11.147], [-8.041, -0.045, -8.704], [-3.998, 6.997, -8.569], [-6.036, -3.442, -8.562], [-5.994, 3.448, -8.795], [-4.04, 0.085, -8.689], [-1.998, 3.483, -8.781], [-10.007, 3.45, -8.627], [-6.07, 1.176, -7.821], [-7.974, 4.649, -7.812], [-1.967, 1.204, -7.828], [-3.992, 4.643, -7.841], [-8.06, -2.322, -7.781], [-1.964, 8.102, -7.781], [-4.012, -2.261, -7.803], [-8.027, -2.317, -5.325], [-2.007, 8.11, -5.325], [-6.02, 1.158, -5.325], [-8.027, 4.634, -5.325], [-2.007, 1.158, -5.325], [-4.013, 4.634, -5.325], [-4.013, -2.317, -5.325], [-6.02, -1.158, -4.506], [-8.027, 2.317, -4.506], [-4.013, 2.317, -4.506], [-6.02, 5.793, -4.506], [-8.027, -4.634, -4.506], [-2.007, 5.793, -4.506], [-2.007, -1.158, -4.506], [-6.02, -1.158, -2.048], [-8.027, 2.317, -2.048], [-4.013, 2.317, -2.048], [-6.02, 5.793, -2.048], [-8.027, -4.634, -2.048], [-2.007, 5.793, -2.048], [-2.007, -1.158, -2.048], [-4.013, 0.0, -1.229], [-6.02, 3.476, -1.229], [-2.007, 3.476, -1.229], [-4.013, 6.951, -1.229], [-6.02, -3.476, -1.229], [-8.027, 0.0, -1.229], [-2.007, 10.427, -1.229], [-4.013, 0.0, 1.229], [-6.02, 3.476, 1.229], [-2.007, 3.476, 1.229], [-4.013, 6.951, 1.229], [-6.02, -3.476, 1.229], [-8.027, 0.0, 1.229], [0.0, 0.0, 1.229], [-2.007, 1.158, 2.048], [-4.013, 4.634, 2.048], [-8.027, -2.317, 2.048], [-2.007, 8.11, 2.048], [-4.013, -2.317, 2.048], [-6.02, 1.158, 2.048], [-8.027, 4.634, 2.048], [-2.007, 1.158, 4.506], [-4.013, 4.634, 4.506], [-8.027, -2.317, 4.506], [-2.007, 8.11, 4.506], [-4.013, -2.317, 4.506], [-6.02, 1.158, 4.506], [-8.027, 4.634, 4.506], [-8.027, -4.634, 5.325], [-2.007, 5.793, 5.325], [-6.02, -1.158, 5.325], [-8.027, 2.317, 5.325], [-2.007, -1.158, 5.325], [-4.013, 2.317, 5.325], [-6.02, 5.793, 5.325], [-2.051, -1.156, 7.748], [-1.995, 5.787, 7.798], [-6.019, -1.097, 7.818], [-7.978, 2.224, 7.814], [-6.025, 5.719, 7.804], [-8.033, -4.61, 7.793], [-3.988, 2.298, 7.869], [-10.027, 3.456, 8.474], [-6.002, -3.44, 8.547], [-4.029, 6.952, 8.545], [-1.982, 3.497, 8.702], [-3.999, -0.018, 8.765], [-6.01, 3.416, 8.828], [-8.063, -0.068, 8.844], [-8.149, 2.495, 10.517], [-7.253, -3.61, 10.787], [-0.824, 0.436, 10.753], [-6.32, 5.059, 10.872], [-4.89, -2.856, 10.947], [-4.396, 7.233, 10.931], [-3.623, -0.647, 11.112], [-1.936, 3.516, 11.135], [-2.366, 8.515, 11.166], [-4.985, 2.588, 11.233], [-8.72, -0.308, 11.325], [-3.82, 4.949, 11.535], [-8.672, 4.611, 11.712], [-6.853, 1.174, 12.198], [-6.218, -1.25, 12.293], [-2.803, 1.422, 12.084], [-8.337, -2.543, 13.245], [-5.512, -4.042, 13.175], [-1.535, -1.206, 13.26], [-0.556, 1.741, 13.148], [-8.598, 2.742, 13.397], [-6.067, 4.017, 13.556], [-4.752, 0.902, 13.55], [-2.08, 7.183, 13.559], [-4.5, 6.343, 13.611], [-3.364, 3.429, 13.61], [-4.135, -1.688, 13.906], [-7.7, 0.104, 14.342], [-2.093, 5.295, 15.188], [-0.33, 0.28, 15.37], [-7.863, 4.662, 15.478], [-1.826, 8.143, 15.891], [-0.656, 2.97, 15.608], [-4.63, -3.346, 15.873], [-5.018, 3.999, 16.069], [-3.309, 1.793, 15.741], [-5.344, -0.131, 16.115], [-2.577, -1.123, 16.057], [-7.022, 2.063, 16.234], [-7.904, -1.509, 16.704], [-4.128, 6.557, 16.295], [-5.693, -2.125, 17.998], [-1.568, 1.064, 17.686], [-6.651, 2.848, 19.278], [-2.333, 6.056, 18.156], [-7.494, -4.178, 18.059], [-3.6, -0.483, 18.536], [-8.301, 0.793, 18.253], [-4.554, 4.666, 18.873], [-6.989, 5.301, 18.031], [-2.96, 8.849, 18.37], [-6.057, 0.15, 19.328], [-2.092, 3.404, 18.823], [-7.989, -1.854, 19.56], [-4.313, 2.067, 18.132], [-8.959, 3.48, 17.744], [-5.191, 7.253, 18.632], [-5.212, 6.119, 21.733], [-9.133, 2.514, 20.417], [-4.238, 0.935, 21.025], [-8.156, -2.756, 22.308], [-7.512, 4.334, 21.648], [-3.246, 7.647, 20.694], [-6.092, -1.072, 21.851], [-2.123, 2.504, 21.583], [-4.866, 3.544, 21.304], [-8.78, -0.038, 21.282], [-3.736, -1.782, 20.902], [-7.786, -5.155, 20.58], [-5.665, -3.597, 20.276], [-1.678, -0.034, 20.576], [-6.824, 1.654, 21.942], [-2.599, 5.056, 20.851]]}, "structure_relaxed_in_r2scan": {"lattice_angstrom": [[-2.007, 10.427, 0.0], [-8.027, -6.951, 0.0], [-1.05, -4.156, 39.38]], "species": ["Ge", "Sn", "Sn", "Pd", "Sn", "Pd", "Pd", "Pd", "Pd", "Pd", "Sn", "Pd", "Pd", "Sn", "Pd", "Pd", "Sn", "Pd", "Sn", "Pd", "Pd", "Pd", "Pd", "Pd", "Pd", "Sn", "Ge", "Ge", "Ge", "Ge", "Pd", "Pd", "Pd", "Ge", "Ge", "Pd", "Pd", "Pd", "Pd", "Pd", "Pd", "Ge", "Ge", "Ge", "Ge", "Ge", "Ge", "Ge", "Ge", "Ge", "Ge", "Ge", "Ge", "Ge", "Ge", "Ge", "Ge", "Ge", "Ge", "Ge", "Ge", "Ge", "Ge", "Ge", "Ge", "Ge", "Ge", "Ge", "Ge", "Ge", "Ge", "Ge", "Ge", "Ge", "Ge", "Ge", "Ge", "Ge", "Ge", "Ge", "Ge", "Ge", "Ge", "Ge", "Ge", "Ge", "Ge", "Ge", "Ge", "Ge", "Ge", "Ge", "Ge", "Ge", "Ge", "Ge", "Ge", "Ge", "Ge", "Ge", "Ge", "Ge", "Ge", "Ge", "Ge", "Ge", "Ge", "Ge", "Ge", "Ge", "Ge", "Ge", "Ge", "Ge", "Ge", "Ge", "Ge", "Ge", "Ge", "Ge", "Ge", "Ge", "Ge", "Ge", "Ge", "Pd", "Pd", "Pd", "Pd", "Ge", "Pd", "Pd", "Pd", "Ge", "Pd", "Pd", "Ge", "Ge", "Ge", "Pd", "Ge", "Sn", "Pd", "Pd", "Pd", "Pd", "Sn", "Pd", "Ge", "Pd", "Pd", "Sn", "Pd", "Pd", "Sn", "Pd", "Pd", "Pd", "Pd", "Pd", "Sn", "Pd", "Pd", "Sn", "Sn", "Sn", "Pd", "Pd", "Pd", "Pd", "Pd", "Pd", "Pd", "Pd", "Sn", "Sn", "Sn", "Sn", "Pd", "Pd", "Pd", "Pd", "Pd", "Pd", "Pd", "Pd", "Pd", "Pd", "Pd", "Pd", "Sn", "Sn", "Sn", "Sn", "Pd", "Pd", "Pd", "Pd"], "cartesian_positions_angstrom": [[-5.015, 4.592, -15.496], [-1.467, 4.483, -16.19], [-4.957, -3.218, -15.465], [-9.769, 1.619, -15.87], [-0.426, 0.658, -15.7], [-7.528, 3.984, -15.554], [-6.993, -1.248, -15.852], [-7.266, -4.069, -16.41], [-3.369, 6.344, -15.778], [-2.845, -1.497, -15.403], [-4.67, 0.312, -16.316], [-5.275, 2.336, -14.765], [-2.692, 2.047, -15.782], [-7.569, 1.086, -14.453], [-9.35, -0.933, -13.78], [-6.116, -4.695, -13.452], [-6.993, -2.105, -13.286], [-1.988, 0.402, -13.326], [-3.226, 8.005, -13.542], [-7.244, -7.439, -13.462], [-4.188, 5.284, -13.235], [-5.097, -0.025, -13.368], [-0.888, 3.035, -13.898], [-6.496, 3.463, -12.668], [-4.098, -2.621, -12.981], [-3.522, 2.585, -12.8], [-6.234, 5.652, -11.622], [-8.05, -5.413, -11.958], [-2.27, 5.761, -11.413], [-8.124, 1.969, -11.412], [-7.957, -0.45, -11.131], [-4.217, 7.106, -11.012], [-6.287, -3.4, -10.983], [-2.946, -0.968, -11.443], [-5.487, -1.019, -10.955], [-2.48, 9.748, -10.938], [-2.751, 1.272, -10.493], [-5.706, 1.508, -10.803], [-4.327, 4.106, -10.67], [-8.05, 4.241, -10.447], [-9.31, -3.384, -11.113], [-8.055, -0.06, -8.668], [-3.975, 6.97, -8.601], [-6.013, -3.466, -8.574], [-5.986, 3.414, -8.768], [-4.07, -0.001, -8.678], [-1.99, 3.473, -8.734], [-10.0, 3.444, -8.602], [-6.077, 1.135, -7.814], [-7.975, 4.632, -7.8], [-1.968, 1.173, -7.832], [-3.98, 4.633, -7.836], [-8.032, -2.345, -7.773], [-1.971, 8.095, -7.77], [-3.983, -2.319, -7.79], [-8.027, -2.317, -5.325], [-2.007, 8.11, -5.325], [-6.02, 1.158, -5.325], [-8.027, 4.634, -5.325], [-2.007, 1.158, -5.325], [-4.013, 4.634, -5.325], [-4.013, -2.317, -5.325], [-6.02, -1.158, -4.506], [-8.027, 2.317, -4.506], [-4.013, 2.317, -4.506], [-6.02, 5.793, -4.506], [-8.027, -4.634, -4.506], [-2.007, 5.793, -4.506], [-2.007, -1.158, -4.506], [-6.02, -1.158, -2.048], [-8.027, 2.317, -2.048], [-4.013, 2.317, -2.048], [-6.02, 5.793, -2.048], [-8.027, -4.634, -2.048], [-2.007, 5.793, -2.048], [-2.007, -1.158, -2.048], [-4.013, 0.0, -1.229], [-6.02, 3.476, -1.229], [-2.007, 3.476, -1.229], [-4.013, 6.951, -1.229], [-6.02, -3.476, -1.229], [-8.027, 0.0, -1.229], [-2.007, 10.427, -1.229], [-4.013, 0.0, 1.229], [-6.02, 3.476, 1.229], [-2.007, 3.476, 1.229], [-4.013, 6.951, 1.229], [-6.02, -3.476, 1.229], [-8.027, 0.0, 1.229], [0.0, 0.0, 1.229], [-2.007, 1.158, 2.048], [-4.013, 4.634, 2.048], [-8.027, -2.317, 2.048], [-2.007, 8.11, 2.048], [-4.013, -2.317, 2.048], [-6.02, 1.158, 2.048], [-8.027, 4.634, 2.048], [-2.007, 1.158, 4.506], [-4.013, 4.634, 4.506], [-8.027, -2.317, 4.506], [-2.007, 8.11, 4.506], [-4.013, -2.317, 4.506], [-6.02, 1.158, 4.506], [-8.027, 4.634, 4.506], [-8.027, -4.634, 5.325], [-2.007, 5.793, 5.325], [-6.02, -1.158, 5.325], [-8.027, 2.317, 5.325], [-2.007, -1.158, 5.325], [-4.013, 2.317, 5.325], [-6.02, 5.793, 5.325], [-2.023, -1.17, 7.739], [-1.992, 5.797, 7.799], [-5.998, -1.085, 7.825], [-7.96, 2.238, 7.803], [-6.022, 5.725, 7.815], [-8.032, -4.595, 7.796], [-3.964, 2.304, 7.855], [-10.006, 3.456, 8.435], [-5.996, -3.426, 8.55], [-4.02, 6.945, 8.565], [-1.972, 3.515, 8.705], [-3.954, -0.011, 8.742], [-5.987, 3.408, 8.829], [-8.046, -0.048, 8.798], [-8.126, 2.47, 10.519], [-7.217, -3.614, 10.813], [-0.825, 0.392, 10.722], [-6.349, 5.033, 10.858], [-4.88, -2.849, 10.921], [-4.412, 7.165, 10.976], [-3.597, -0.662, 11.085], [-1.906, 3.528, 11.141], [-2.396, 8.471, 11.083], [-5.024, 2.554, 11.246], [-8.689, -0.291, 11.259], [-3.848, 4.891, 11.516], [-8.683, 4.589, 11.67], [-6.876, 1.185, 12.24], [-6.229, -1.244, 12.291], [-2.811, 1.416, 12.014], [-8.29, -2.566, 13.237], [-5.525, -4.077, 13.197], [-1.602, -1.168, 13.2], [-0.569, 1.726, 13.096], [-8.585, 2.787, 13.455], [-6.062, 4.042, 13.58], [-4.734, 0.86, 13.509], [-2.073, 7.27, 13.509], [-4.537, 6.369, 13.658], [-3.364, 3.429, 13.592], [-4.167, -1.747, 13.883], [-7.694, 0.145, 14.391], [-2.037, 5.339, 15.096], [-0.34, 0.304, 15.331], [-7.877, 4.727, 15.492], [-1.835, 8.17, 15.893], [-0.59, 2.996, 15.563], [-4.586, -3.315, 15.925], [-5.04, 4.003, 16.072], [-3.302, 1.784, 15.679], [-5.29, -0.187, 16.071], [-2.565, -1.132, 15.998], [-6.972, 2.039, 16.286], [-7.922, -1.504, 16.715], [-4.1, 6.519, 16.297], [-5.744, -2.158, 17.986], [-1.593, 1.076, 17.636], [-6.642, 2.828, 19.3], [-2.351, 6.034, 18.161], [-7.514, -4.215, 18.061], [-3.616, -0.541, 18.453], [-8.332, 0.792, 18.274], [-4.565, 4.617, 18.877], [-7.013, 5.294, 18.08], [-2.979, 8.846, 18.375], [-6.075, 0.116, 19.294], [-2.138, 3.358, 18.869], [-8.05, -1.869, 19.543], [-4.357, 2.01, 18.05], [-8.963, 3.464, 17.706], [-5.181, 7.203, 18.662], [-5.264, 6.156, 21.644], [-9.19, 2.577, 20.42], [-4.28, 0.979, 20.953], [-8.127, -2.788, 22.26], [-7.519, 4.379, 21.604], [-3.28, 7.701, 20.738], [-6.127, -1.022, 21.842], [-2.16, 2.506, 21.632], [-4.853, 3.578, 21.337], [-8.787, 0.029, 21.202], [-3.765, -1.725, 20.88], [-7.814, -5.117, 20.581], [-5.71, -3.536, 20.3], [-1.718, 0.042, 20.481], [-6.845, 1.711, 21.951], [-2.598, 5.091, 20.862]]}}, {"contact_face": "(111)", "contact_strains_percent": [-6.2, -6.2], "area_angstrom2": 97.6, "formula": "Ge104Pd74Sn23", "electron_barrier_eV": 0.69, "hole_barrier_eV": -0.03, "interface_energy_J_per_m2": -0.26, "depth_of_the_deepest_atom_whose_bonding_differs_from_the_bulks_angstrom": 4.1, "k_mesh": [4, 4, 1], "largest_force_eV_per_angstrom": 0.081, "relaxation_settled": true, "thickest_mixed_layer_angstrom": 5.4, "contact_atoms": 97, "contact_atoms_over_3.6_angstrom_from_the_semiconductors": 40, "structure_from_the_learned_potential": {"lattice_angstrom": [[-2.007, 10.427, 0.0], [-8.027, -6.951, 0.0], [0.964, 4.199, 40.106]], "species": ["Sn", "Sn", "Sn", "Pd", "Pd", "Pd", "Sn", "Pd", "Pd", "Pd", "Sn", "Pd", "Pd", "Ge", "Pd", "Sn", "Pd", "Pd", "Pd", "Pd", "Pd", "Pd", "Ge", "Ge", "Ge", "Ge", "Ge", "Pd", "Ge", "Sn", "Pd", "Pd", "Pd", "Pd", "Pd", "Pd", "Pd", "Pd", "Ge", "Ge", "Ge", "Ge", "Ge", "Ge", "Ge", "Ge", "Ge", "Ge", "Ge", "Ge", "Ge", "Ge", "Ge", "Ge", "Ge", "Ge", "Ge", "Ge", "Ge", "Ge", "Ge", "Ge", "Ge", "Ge", "Ge", "Ge", "Ge", "Ge", "Ge", "Ge", "Ge", "Ge", "Ge", "Ge", "Ge", "Ge", "Ge", "Ge", "Ge", "Ge", "Ge", "Ge", "Ge", "Ge", "Ge", "Ge", "Ge", "Ge", "Ge", "Ge", "Ge", "Ge", "Ge", "Ge", "Ge", "Ge", "Ge", "Ge", "Ge", "Ge", "Ge", "Ge", "Ge", "Ge", "Ge", "Ge", "Ge", "Ge", "Ge", "Ge", "Ge", "Ge", "Ge", "Ge", "Ge", "Ge", "Ge", "Ge", "Ge", "Ge", "Ge", "Ge", "Pd", "Ge", "Ge", "Ge", "Pd", "Ge", "Ge", "Pd", "Pd", "Pd", "Pd", "Ge", "Pd", "Pd", "Pd", "Pd", "Ge", "Ge", "Pd", "Sn", "Ge", "Pd", "Ge", "Ge", "Pd", "Pd", "Ge", "Pd", "Pd", "Pd", "Pd", "Sn", "Pd", "Sn", "Sn", "Pd", "Pd", "Pd", "Sn", "Ge", "Pd", "Pd", "Pd", "Sn", "Sn", "Pd", "Sn", "Pd", "Pd", "Pd", "Pd", "Pd", "Pd", "Pd", "Pd", "Pd", "Pd", "Pd", "Pd", "Sn", "Sn", "Sn", "Sn", "Pd", "Pd", "Pd", "Pd", "Pd", "Pd", "Pd", "Pd", "Pd", "Pd", "Pd", "Pd", "Sn", "Sn", "Sn", "Sn"], "cartesian_positions_angstrom": [[-6.088, -4.915, -15.244], [-2.914, 3.581, -14.695], [-7.137, 0.047, -16.161], [-0.77, 1.924, -15.63], [-0.37, -1.606, -16.009], [-4.389, -2.386, -15.533], [-3.884, 0.178, -14.955], [-7.147, -2.626, -16.056], [-1.494, 5.931, -15.311], [-7.673, 2.351, -15.105], [-4.034, 6.89, -15.005], [-5.563, 4.671, -14.644], [-5.119, 2.11, -13.632], [-0.287, -0.044, -14.129], [-2.162, 1.407, -13.207], [-8.127, -2.824, -13.622], [-2.491, -1.49, -13.386], [-3.074, 5.555, -12.844], [-1.666, 8.04, -13.224], [-8.067, 4.067, -13.005], [-6.208, -0.696, -13.703], [-4.869, -3.644, -13.14], [-7.337, 1.435, -12.709], [-5.489, 4.984, -12.199], [-4.741, -1.603, -11.843], [-3.802, 2.22, -11.45], [-3.122, 8.799, -11.333], [-6.17, 2.893, -11.058], [-7.702, -5.244, -11.471], [-0.905, 6.098, -11.208], [-1.539, 3.348, -11.24], [-9.084, 2.89, -10.719], [-3.111, -0.088, -10.939], [-2.911, -3.227, -11.013], [-6.85, -2.772, -11.202], [-6.286, 0.07, -10.799], [-3.918, 4.539, -10.316], [-7.344, 5.369, -10.511], [-8.047, -0.012, -8.681], [-6.038, 3.542, -8.67], [-4.031, -0.021, -8.673], [-1.988, 10.418, -8.539], [-1.97, 3.485, -8.754], [-4.046, 6.927, -8.692], [-6.035, -3.356, -8.768], [-6.027, 1.187, -7.859], [-8.041, 4.73, -7.809], [-2.038, 8.087, -7.795], [-8.036, -2.308, -7.798], [-2.034, 1.18, -7.837], [-4.022, -2.318, -7.79], [-3.994, 4.631, -7.753], [-8.027, -2.317, -5.325], [-2.007, 8.11, -5.325], [-6.02, 1.158, -5.325], [-8.027, 4.634, -5.325], [-2.007, 1.158, -5.325], [-4.013, 4.634, -5.325], [-4.013, -2.317, -5.325], [-6.02, -1.158, -4.506], [-8.027, 2.317, -4.506], [-4.013, 2.317, -4.506], [-6.02, 5.793, -4.506], [-8.027, -4.634, -4.506], [-2.007, 5.793, -4.506], [-2.007, -1.158, -4.506], [-6.02, -1.158, -2.048], [-8.027, 2.317, -2.048], [-4.013, 2.317, -2.048], [-6.02, 5.793, -2.048], [-8.027, -4.634, -2.048], [-2.007, 5.793, -2.048], [-2.007, -1.158, -2.048], [-4.013, 0.0, -1.229], [-6.02, 3.476, -1.229], [-2.007, 3.476, -1.229], [-4.013, 6.951, -1.229], [-6.02, -3.476, -1.229], [-8.027, 0.0, -1.229], [-2.007, 10.427, -1.229], [-4.013, 0.0, 1.229], [-6.02, 3.476, 1.229], [-2.007, 3.476, 1.229], [-4.013, 6.951, 1.229], [-6.02, -3.476, 1.229], [-8.027, 0.0, 1.229], [0.0, 0.0, 1.229], [-2.007, 1.158, 2.048], [-4.013, 4.634, 2.048], [-8.027, -2.317, 2.048], [-2.007, 8.11, 2.048], [-4.013, -2.317, 2.048], [-6.02, 1.158, 2.048], [-8.027, 4.634, 2.048], [-2.007, 1.158, 4.506], [-4.013, 4.634, 4.506], [-8.027, -2.317, 4.506], [-2.007, 8.11, 4.506], [-4.013, -2.317, 4.506], [-6.02, 1.158, 4.506], [-8.027, 4.634, 4.506], [-8.027, -4.634, 5.325], [-2.007, 5.793, 5.325], [-6.02, -1.158, 5.325], [-8.027, 2.317, 5.325], [-2.007, -1.158, 5.325], [-4.013, 2.317, 5.325], [-6.02, 5.793, 5.325], [-6.071, 5.803, 7.776], [-8.011, -4.609, 7.768], [-1.965, 5.865, 7.811], [-4.029, 2.305, 7.788], [-2.06, -1.13, 7.847], [-6.059, -1.144, 7.812], [-8.02, 2.238, 7.819], [-4.059, 6.928, 8.613], [-2.005, 3.498, 8.525], [-8.016, -6.952, 8.513], [-6.034, 3.487, 8.609], [-6.038, -3.46, 8.682], [-4.1, 0.012, 8.776], [-8.0, -0.038, 8.892], [-7.467, 1.725, 10.796], [-3.897, 5.909, 10.943], [-0.204, -0.57, 10.89], [-5.018, 1.152, 10.994], [-2.609, -1.948, 10.879], [-5.053, -1.737, 11.408], [-1.335, 3.546, 10.908], [-5.388, 3.76, 10.958], [-6.627, -3.643, 11.062], [-2.086, 7.533, 11.724], [-7.899, -1.191, 11.192], [-7.651, 4.564, 11.658], [-5.997, 6.372, 12.251], [-2.297, 4.995, 12.795], [-0.427, 1.609, 12.284], [-3.231, 2.383, 12.289], [-8.008, 0.517, 13.022], [-2.394, 0.095, 12.269], [-8.818, 2.92, 13.063], [-4.046, 7.873, 13.657], [-7.87, -2.829, 13.234], [-5.864, 1.963, 13.336], [-4.681, 4.271, 13.37], [-4.995, -3.17, 14.34], [-6.891, 4.723, 14.425], [-6.114, -0.984, 13.634], [-7.468, -5.624, 14.628], [-1.492, 2.854, 14.691], [-1.445, -0.104, 14.604], [-5.19, 6.572, 15.983], [-9.686, 0.727, 14.925], [-3.756, 1.468, 14.992], [-3.914, -1.15, 15.449], [-2.848, 5.28, 15.571], [-7.416, 2.213, 15.552], [-5.899, -3.104, 16.684], [-8.397, 4.559, 16.798], [-3.149, 3.174, 17.16], [-3.269, -1.958, 17.962], [-6.192, -0.671, 16.276], [-2.308, 0.495, 17.359], [-2.917, 6.977, 17.727], [-8.213, -1.759, 15.47], [-2.085, 9.458, 17.233], [-5.707, 4.267, 17.161], [-5.342, 1.448, 17.209], [-8.507, -3.974, 17.215], [-4.738, 3.221, 19.446], [-8.191, 0.313, 17.413], [-4.051, -2.097, 20.619], [-8.002, -5.826, 19.078], [-5.296, 6.03, 19.168], [-9.345, 1.916, 19.726], [-3.921, 0.61, 19.642], [-8.269, -2.061, 19.092], [-7.374, 4.056, 19.358], [-3.298, 7.347, 20.843], [-5.805, -1.075, 18.705], [-2.032, 2.617, 19.9], [-6.821, 1.311, 19.479], [-2.791, 5.088, 19.575], [-5.933, -3.716, 19.365], [-1.711, -0.465, 20.464], [-5.948, 0.081, 21.598], [-1.836, 3.77, 22.827], [-6.907, 5.755, 21.728], [-2.879, 9.074, 23.176], [-6.407, 2.909, 21.649], [-2.483, 6.331, 23.313], [-5.842, -2.333, 22.888], [-1.334, 1.22, 22.473], [-8.465, 1.19, 22.434], [-4.312, 4.816, 21.835], [-7.619, -3.927, 21.302], [-3.517, -0.462, 22.775], [-8.224, -1.348, 21.76], [-3.874, 2.132, 21.929], [-8.916, 3.852, 21.894], [-5.025, 7.294, 23.027]]}, "structure_relaxed_in_r2scan": {"lattice_angstrom": [[-2.007, 10.427, 0.0], [-8.027, -6.951, 0.0], [0.945, 4.179, 40.067]], "species": ["Sn", "Sn", "Sn", "Pd", "Pd", "Pd", "Sn", "Pd", "Pd", "Pd", "Sn", "Pd", "Pd", "Ge", "Pd", "Sn", "Pd", "Pd", "Pd", "Pd", "Pd", "Pd", "Ge", "Ge", "Ge", "Ge", "Ge", "Pd", "Ge", "Sn", "Pd", "Pd", "Pd", "Pd", "Pd", "Pd", "Pd", "Pd", "Ge", "Ge", "Ge", "Ge", "Ge", "Ge", "Ge", "Ge", "Ge", "Ge", "Ge", "Ge", "Ge", "Ge", "Ge", "Ge", "Ge", "Ge", "Ge", "Ge", "Ge", "Ge", "Ge", "Ge", "Ge", "Ge", "Ge", "Ge", "Ge", "Ge", "Ge", "Ge", "Ge", "Ge", "Ge", "Ge", "Ge", "Ge", "Ge", "Ge", "Ge", "Ge", "Ge", "Ge", "Ge", "Ge", "Ge", "Ge", "Ge", "Ge", "Ge", "Ge", "Ge", "Ge", "Ge", "Ge", "Ge", "Ge", "Ge", "Ge", "Ge", "Ge", "Ge", "Ge", "Ge", "Ge", "Ge", "Ge", "Ge", "Ge", "Ge", "Ge", "Ge", "Ge", "Ge", "Ge", "Ge", "Ge", "Ge", "Ge", "Ge", "Ge", "Ge", "Ge", "Pd", "Ge", "Ge", "Ge", "Pd", "Ge", "Ge", "Pd", "Pd", "Pd", "Pd", "Ge", "Pd", "Pd", "Pd", "Pd", "Ge", "Ge", "Pd", "Sn", "Ge", "Pd", "Ge", "Ge", "Pd", "Pd", "Ge", "Pd", "Pd", "Pd", "Pd", "Sn", "Pd", "Sn", "Sn", "Pd", "Pd", "Pd", "Sn", "Ge", "Pd", "Pd", "Pd", "Sn", "Sn", "Pd", "Sn", "Pd", "Pd", "Pd", "Pd", "Pd", "Pd", "Pd", "Pd", "Pd", "Pd", "Pd", "Pd", "Sn", "Sn", "Sn", "Sn", "Pd", "Pd", "Pd", "Pd", "Pd", "Pd", "Pd", "Pd", "Pd", "Pd", "Pd", "Pd", "Sn", "Sn", "Sn", "Sn"], "cartesian_positions_angstrom": [[-6.084, -4.967, -15.259], [-2.933, 3.556, -14.552], [-7.249, 0.072, -16.134], [-0.774, 2.003, -15.626], [0.008, -1.914, -16.111], [-4.272, -2.425, -15.541], [-3.91, 0.134, -14.935], [-7.054, -2.603, -15.964], [-1.434, 5.771, -15.186], [-7.543, 2.406, -15.062], [-3.907, 6.941, -15.055], [-5.515, 4.71, -14.574], [-5.08, 2.055, -13.592], [-0.318, -0.145, -14.365], [-2.079, 1.322, -13.165], [-8.071, -2.927, -13.565], [-2.562, -1.559, -13.324], [-3.191, 5.658, -12.838], [-1.665, 8.083, -13.237], [-8.07, 4.09, -12.995], [-6.314, -0.664, -13.689], [-4.993, -3.612, -13.162], [-7.352, 1.534, -12.658], [-5.565, 5.07, -12.151], [-4.812, -1.559, -11.864], [-3.749, 2.214, -11.425], [-3.164, 8.736, -11.305], [-6.101, 2.926, -11.035], [-7.749, -5.276, -11.498], [-0.962, 6.071, -11.22], [-1.538, 3.324, -11.199], [-9.124, 2.843, -10.785], [-3.15, -0.112, -10.911], [-3.042, -3.185, -10.935], [-6.841, -2.795, -11.128], [-6.392, 0.066, -10.823], [-3.9, 4.594, -10.333], [-7.422, 5.309, -10.454], [-8.059, -0.026, -8.679], [-6.055, 3.519, -8.613], [-4.046, -0.024, -8.644], [-2.004, 10.401, -8.588], [-1.994, 3.476, -8.714], [-4.06, 6.932, -8.661], [-6.057, -3.361, -8.73], [-6.035, 1.167, -7.843], [-8.076, 4.714, -7.813], [-2.038, 8.079, -7.802], [-8.065, -2.318, -7.78], [-2.031, 1.166, -7.833], [-4.044, -2.327, -7.784], [-4.016, 4.612, -7.752], [-8.027, -2.317, -5.325], [-2.007, 8.11, -5.325], [-6.02, 1.158, -5.325], [-8.027, 4.634, -5.325], [-2.007, 1.158, -5.325], [-4.013, 4.634, -5.325], [-4.013, -2.317, -5.325], [-6.02, -1.158, -4.506], [-8.027, 2.317, -4.506], [-4.013, 2.317, -4.506], [-6.02, 5.793, -4.506], [-8.027, -4.634, -4.506], [-2.007, 5.793, -4.506], [-2.007, -1.158, -4.506], [-6.02, -1.158, -2.048], [-8.027, 2.317, -2.048], [-4.013, 2.317, -2.048], [-6.02, 5.793, -2.048], [-8.027, -4.634, -2.048], [-2.007, 5.793, -2.048], [-2.007, -1.158, -2.048], [-4.013, 0.0, -1.229], [-6.02, 3.476, -1.229], [-2.007, 3.476, -1.229], [-4.013, 6.951, -1.229], [-6.02, -3.476, -1.229], [-8.027, 0.0, -1.229], [-2.007, 10.427, -1.229], [-4.013, 0.0, 1.229], [-6.02, 3.476, 1.229], [-2.007, 3.476, 1.229], [-4.013, 6.951, 1.229], [-6.02, -3.476, 1.229], [-8.027, 0.0, 1.229], [0.0, 0.0, 1.229], [-2.007, 1.158, 2.048], [-4.013, 4.634, 2.048], [-8.027, -2.317, 2.048], [-2.007, 8.11, 2.048], [-4.013, -2.317, 2.048], [-6.02, 1.158, 2.048], [-8.027, 4.634, 2.048], [-2.007, 1.158, 4.506], [-4.013, 4.634, 4.506], [-8.027, -2.317, 4.506], [-2.007, 8.11, 4.506], [-4.013, -2.317, 4.506], [-6.02, 1.158, 4.506], [-8.027, 4.634, 4.506], [-8.027, -4.634, 5.325], [-2.007, 5.793, 5.325], [-6.02, -1.158, 5.325], [-8.027, 2.317, 5.325], [-2.007, -1.158, 5.325], [-4.013, 2.317, 5.325], [-6.02, 5.793, 5.325], [-6.071, 5.841, 7.791], [-8.012, -4.578, 7.773], [-1.969, 5.905, 7.809], [-4.029, 2.382, 7.772], [-2.052, -1.08, 7.844], [-6.071, -1.109, 7.8], [-7.998, 2.278, 7.814], [-4.058, 6.982, 8.619], [-1.998, 3.548, 8.534], [-7.996, -6.922, 8.529], [-6.028, 3.532, 8.6], [-6.034, -3.414, 8.668], [-4.105, 0.092, 8.696], [-8.007, -0.0, 8.884], [-7.409, 1.654, 10.817], [-3.801, 5.819, 10.952], [-0.234, -0.558, 10.891], [-4.936, 1.152, 10.952], [-2.533, -2.031, 10.869], [-5.006, -1.806, 11.389], [-1.35, 3.593, 10.934], [-5.407, 3.708, 10.968], [-6.622, -3.676, 11.045], [-2.006, 7.522, 11.629], [-7.838, -1.189, 11.191], [-7.692, 4.514, 11.588], [-5.959, 6.267, 12.178], [-2.246, 5.035, 12.897], [-0.466, 1.607, 12.316], [-3.21, 2.4, 12.313], [-7.995, 0.505, 13.043], [-2.435, 0.064, 12.263], [-8.844, 2.891, 13.048], [-4.038, 7.836, 13.592], [-7.896, -2.909, 13.192], [-5.846, 1.965, 13.307], [-4.67, 4.278, 13.401], [-4.916, -3.164, 14.221], [-6.935, 4.732, 14.397], [-6.135, -1.058, 13.556], [-7.463, -5.643, 14.648], [-1.546, 2.81, 14.736], [-1.428, -0.149, 14.602], [-5.271, 6.498, 16.003], [-9.734, 0.721, 14.898], [-3.793, 1.417, 14.987], [-3.938, -1.19, 15.462], [-2.895, 5.293, 15.591], [-7.409, 2.212, 15.515], [-5.99, -3.12, 16.556], [-8.366, 4.56, 16.828], [-3.157, 3.174, 17.174], [-3.252, -2.0, 17.958], [-6.258, -0.671, 16.169], [-2.373, 0.478, 17.32], [-2.949, 6.98, 17.732], [-8.274, -1.772, 15.394], [-2.133, 9.451, 17.094], [-5.706, 4.19, 17.202], [-5.335, 1.393, 17.201], [-8.532, -4.013, 17.242], [-4.758, 3.163, 19.463], [-8.195, 0.328, 17.374], [-4.069, -2.125, 20.593], [-8.08, -5.959, 19.015], [-5.284, 5.973, 19.209], [-9.335, 1.848, 19.61], [-3.899, 0.556, 19.64], [-8.259, -2.052, 19.08], [-7.407, 4.051, 19.402], [-3.25, 7.298, 20.851], [-5.781, -1.107, 18.576], [-2.027, 2.598, 19.85], [-6.808, 1.238, 19.516], [-2.776, 5.052, 19.568], [-5.914, -3.728, 19.258], [-1.713, -0.561, 20.502], [-5.926, 0.082, 21.68], [-1.774, 3.748, 22.852], [-6.87, 5.727, 21.704], [-2.843, 9.034, 23.198], [-6.363, 2.878, 21.671], [-2.476, 6.316, 23.362], [-5.887, -2.39, 22.867], [-1.271, 1.201, 22.427], [-8.465, 1.17, 22.337], [-4.27, 4.786, 21.84], [-7.589, -3.946, 21.204], [-3.492, -0.491, 22.79], [-8.204, -1.386, 21.742], [-3.815, 2.109, 21.904], [-8.902, 3.788, 21.765], [-4.994, 7.273, 22.966]]}}], "notes_on_the_results": {"notes": ["at hole barriers under 0.02 eV the Fermi level is inside r²SCAN's own valence band, whose holes may hold the barrier up", "in all of its cells the two crystals have mixed, so the interface isn't abrupt: the barrier there is that of the mixed layer found, and not of the contact's own crystal and face, and the interface energy includes the heat of that reaction, as far as this thin cell and short search let it go", "the search could add or remove atoms at the chemical potentials given, as if from a reservoir, and the interface energy includes what that gained; had the two crystals been their only source, with pure elements left over, the same cells would give −0.13 J/m², or less if those elements reacted in turn", "in cells 1 and 2 the thin contact has sheared, changed its structure or lost its order, as most atoms in its middle have left its crystal's sites, and the interface energy includes what that gained"]}, "run_times": ["structure search with the learned potential PET-MAD, 2 runs (198 to 201 atoms): 1,082 to 1,248 s each on 16 vCPUs (AMD EPYC).", "r²SCAN relaxation in our DFT code, 2 runs (198 to 201 atoms): 514 to 735 s each on 60 vCPUs (Intel Xeon).", "r²SCAN single point in our DFT code (198 atoms): 1,575 s on 60 vCPUs (Intel Xeon).", "r²SCAN single point in our DFT code (201 atoms): 520 s on 60 vCPUs (AMD EPYC)."]}